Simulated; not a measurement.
{"formula": "Ni2O(SO4)", "space_group": "C2/m", "property": "effective masses", "method": {"name": "r²SCAN+U without spin–orbit coupling or phonons, as the bare bands' conductivity masses, averaged over each edge's carriers at 300 K", "program": "The DFT code and BoltzTraP2 26.3.1"}, "notes": ["A carrier's mass is the harmonic mean over directions.", "The distance to the next band is the least at one k-point, among the states within 0.1 eV of the edge.", "The moments are held in their order, which a real crystal may have lost at 300 K. Another order, even of nearly the same energy, can halve or double a heavy mass.", "Values are capped at 50 mₑ. A heavier mass is only rough, and the interpolation's noise can make it far too light.", "These masses can depend strongly on the U, and with the same U two codes differed by a quarter in one of our tests. Real carriers in such a crystal may hop as small polarons, which are left out.", "The remaining notes are on the crystal's structure and ground state.", "In our tests on oxides of divalent Mn or Ni, the gap in r²SCAN with a U was mostly too narrow, by up to 1.8 eV.", "r²SCAN+U can choose the wrong magnetic order, or give one to a crystal that really has none."], "caution": "Some of these results are doubtful; see the notes after them.", "values": {"electron_mass_mₑ": 14, "electron_masses_by_direction_mₑ": {"along a": 6.7, "along b": 17, "normal to the ab plane": "over 50"}, "electron_density_of_states_mass_mₑ": 14, "effective_density_of_conduction_states_at_300_K_per_cm3": 1.2e+21, "distance_to_the_next_conduction_band_of_its_spin_eV": 0.01, "hole_mass_mₑ": 2.4, "hole_masses_by_direction_mₑ": {"along a": 1.1, "along b": 3.0, "normal to the ab plane": "over 50"}, "hole_density_of_states_mass_mₑ": 3.2, "effective_density_of_valence_states_at_300_K_per_cm3": 1.5e+20, "distance_to_the_next_valence_band_of_its_spin_eV": 0.26}, "structure": {"cell": {"a": 9.382, "b": 6.318, "c": 7.553, "beta": 119.96}, "sites": [["Ni", "4e", 0.25, 0.25, 0], ["Ni", "4i", 0.0617, 0, 0.217], ["S", "4i", 0.386, 0, 0.7012], ["O", "4i", 0.1545, 0, 0.0391], ["O", "4i", 0.2799, 0, 0.4807], ["O", "4i", 0.2894, 0, 0.8085], ["O", "8j", -0.0044, 0.3103, 0.7651]], "relaxed_in": "r²SCAN+U (U = 2.4 eV on Ni)", "starting_structure": "a calculated one from the Open Quantum Materials Database"}, "ground_state": {"method": "r²SCAN+U", "program": "dft", "energy_above_hull_meV_per_atom": 68, "magnetic_order": "antiferromagnetic"}, "notes_on_the_results": {"notes": ["Electrons: 6.67 mₑ along a, 16.7 along b and 3500 normal to the ab plane, with a harmonic mean of 14.3. Their density-of-states mass, with all bands and valleys, is 13.5 mₑ. At the edge's own wavevector, the next band of its spin lies 0.05 eV higher. Among the states within 0.1 eV of the edge, that vertical distance falls to about 0.01 eV.", "Holes: 1.12 mₑ along a, 3.01 along b and 46000 normal to the ab plane, with a harmonic mean of 2.45. Their density-of-states mass, with all bands and valleys, is 3.24 mₑ. At the edge's own wavevector, the next band of its spin lies 0.36 eV lower. Among the states within 0.1 eV of the edge, that vertical distance falls to about 0.26 eV.", "The magnetic cell is twice as large as the crystal's primitive cell. That folds the bands, so the next band can be the same one, brought from another wavevector."], "on_the_method": {"known_error": "We have no test on magnets or on bands as narrow as its electrons', whose masses depend strongly on the functional and the U, and whose real carriers often hop as small polarons."}}, "run_times": {"this_property": ["r²SCAN+U single point with band energies, 6 runs (32 atoms, 120 k-points, spin-polarised): from 25 s (bands at 2 k-points) to 2.4 min (bands at 320 k-points) on 16 vCPUs (AMD EPYC), summing to 9.2 min.", "BoltzTraP2, band interpolation and Boltzmann transport (32 atoms, 14 bands, 480 irreducible k-points): 6 s on 4 vCPUs (AMD EPYC).", "Together these used 2.5 vCPU-hours."]}}